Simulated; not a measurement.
{"formula": "Nb3V2Mo3", "space_group": "Immm", "property": "optical response and colour of a metal", "method": {"name": "r²SCAN", "program": "dft", "known_error": "In our tests on 21 metals, its reflectance near 633 nm missed the measured one by 4 percentage points in the median, but by 19 to 28 in copper, TiN and AuAl₂, and in an earlier test by 38 in VN."}, "notes": ["The spectrum is that of independent particles, without local fields or spin–orbit coupling. The free electrons' damping isn't calculated, but taken as 0.1 eV. The transitions between bands are smeared by 0.1 eV, and their lifetimes, which would smooth peaks and dips, are left out.", "A reflectance is a flat surface's at normal incidence, and the colour is that of its mirror reflection in daylight. They and ε are means over polarisations. The film is free-standing and has that mean ε, and the sunlight is AM1.5G. The sphere is far smaller than the wavelength, and a value for a range is a mean over photon energy. The dip is the lowest clear local minimum from 390 to 750 nm, and its place is only rough.", "The lowest plasmon is taken as the first energy at which ε₁ rises through zero with an ε₂ under 2, or under 5 if that zero is sharp. The strongest peak of energy loss can lie far higher. Over 8 eV ε₁ often grazes zero, so the plasmon can be many eV wide, and another zero could have counted. Its energy hasn't been tested against measurement."], "structure": {"cell": {"a": 3.178, "b": 4.534, "c": 17.639}, "sites": [["Nb", "2a", 0, 0, 0], ["Nb", "4j", 0.5, 0, 0.3714], ["V", "4i", 0, 0, 0.246], ["Mo", "2c", 0.5, 0.5, 0], ["Mo", "4j", 0.5, 0, 0.1325]], "relaxed_in": "r²SCAN", "starting_structure": "a calculated one from the Alexandria database"}, "values": {"unscreened_plasma_energy_of_free_electrons_eV": 6.18, "least_unscreened_plasma_energy_over_polarisations_eV": 4.61, "polarisation_of_plasmon_and_onset": "along a", "lowest_plasmon_eV": 11.07, "interband_onset_eV": null, "reflectance_percent": {"450 nm": 56, "550 nm": 60, "633 nm": 63, "650 nm": 63}, "permittivity_at_633_nm": {"ε1": -5.8, "ε2": 28}, "dip_in_reflectance": {"wavelength_nm": 400, "reflectance_percent": 53}, "interband_ε2": {"0.5 eV": 103, "0.75 eV": 65, "1 eV": 50, "1.25 eV": 39, "1.5 eV": 33, "2 eV": 27, "3 eV": 19, "5 eV": 17}, "plasmonic_quality_−ε1/ε2_at_633_nm": 0.21, "colour_CIELAB": {"L*": 82, "a*": 0, "b*": 4, "C*": 4}, "sunlight_absorbed_by_an_opaque_piece_percent": 33, "daylight_through_a_10_nm_film_percent": 16, "width_of_hyperbolic_range_eV": 0.0, "absorption_of_a_small_sphere_in_water_um2_per_um3": {"400 to 700 nm": 11, "700 to 1350 nm": 3.5}, "mean_interband_ε2_from_800_to_2500_nm": 54}, "ground_state": {"method": "r²SCAN", "program": "dft", "energy_above_hull_meV_per_atom": 29, "magnetic_order": "none"}, "notes_on_the_results": {"notes": ["The free electrons' plasma energy is 6.18 eV (7.2 along a, 6.4 along b and 4.6 along c). The plasmon is given for light polarised along a, where the crystal conducts best. That polarisation's ε₁ first rises through zero at 3.08 eV, but with an ε₂ of 19 that is too damped to count as a plasmon. The lowest zero that is sharp, or has little loss, is the plasmon at 11.07 eV.", "Up to 8 eV, the mean ε₂ of the transitions between bands has a local peak of 24 at 4.1 eV. For light polarised along a, the ε₂ of the transitions between bands is already over 1 at 0.3 eV, the lowest energy that is looked at, so no onset is given. A clear window, in which it stays under 1 just above the plasmon, is looked for only where the plasmon lies under 5 eV.", "At 633 nm, depending on the polarisation, it reflects 63% along a, 60% along b and 65% along c, a contrast of 5 points.", "The absorption of a small sphere of it in water has no strong, clear peak between 0.5 and 5 eV, but rises to 26 μm² per μm³ by 5 eV. The sphere's plasmon needs ε₁ near −3.5 and a small ε₂.", "From 3.68 eV to 3.95 eV, ε₁ is negative for one polarisation and positive for another, and that is the widest of several such stretches. But to count as hyperbolic it has to be larger in size than ε₂ in both, and no such range is 0.05 eV wide. Within that stretch it comes nearest at 3.77 eV, where ε is −0.23 + 23i along a, 1.1 + 22i along b and −1.2 + 26i along c."]}, "run_times": {"this_property": ["r²SCAN single point with independent-particle optics (8 atoms, 512 k-points, 135 bands, k·p interpolation between the k-points): 2.8 min on 4 vCPUs (AMD EPYC)."]}}